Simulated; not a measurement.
{"formula": "Zn2AuGaTe4", "space_group": "I-42m", "property": "Pockels effect", "method": {"name": "r²SCAN perturbation theory for χ⁽²⁾, the Raman tensors and the Born charges, and r²SCAN+rVV10 finite displacements for the vibrations at Γ, in a clamped cell at 0 K and at low optical frequency", "program": "The DFT code, with our own scripts for combining those by Veithen, Gonze and Ghosez's formula", "known_error": "In our tests on three crystals whose gaps in r²SCAN are under 1.5 eV, CdSe's r was 0.9 times the measured one, GaAs's 1.4 times, and CuCl's had the wrong sign."}, "notes": ["r is in Voigt's notation, with x, y and z along a, b and c. Symmetry gives the entries that aren't listed, and all change sign in the inverted crystal.", "Each largest value is over all polarisations of the light and directions of the field. The field's sense, which isn't given, is the one that makes r positive, and its parts' signs follow that.", "A field E changes the refractive index n by −n³rE/2.", "The values leave out spin–orbit coupling.", "The remaining notes are on the crystal's structure and ground state.", "Without spin–orbit coupling, a narrow gap in r²SCAN+rVV10 of a compound of Sb, Te, Hg or Tl can be too wide as well as too narrow.", "With spin–orbit coupling a gap in r²SCAN+rVV10 is usually too narrow, so it needn't be nearer the real one than the gap without."], "structure": {"cell": {"a": 6.161, "c": 12.129}, "sites": [["Au", "2a", 0, 0, 0], ["Zn", "4d", 0, 0.5, 0.25], ["Ga", "2b", 0, 0, 0.5], ["Te", "8i", 0.2562, 0.2562, 0.1274]], "relaxed_in": "r²SCAN+rVV10", "starting_structure": "a guess, made by putting other elements into a known structure and scaling its cell"}, "values": {"largest_r_pm_per_V": 6.58, "largest_n3r_pm_per_V": 220, "largest_n3r_over_the_permittivity_along_the_field_pm_per_V": 17.0, "of_the_largest_r": {"light_polarised": "at θ = 55° from z and φ = 45° from x", "field": "at θ = 55° from z and φ = 45° from x", "electrons_part_pm_per_V": 6.15, "ions_part_pm_per_V": 0.42, "clamped_permittivity_along_the_field": 12.9, "vibrations_that_give_most": [{"frequency_cm-1": 129, "part_pm_per_V": 0.21, "kinetic_energy": "65% on Te, 20% on Au and 13% on Ga"}, {"frequency_cm-1": 69, "part_pm_per_V": -0.18, "kinetic_energy": "53% on Te, 22% on Zn and 22% on Ga"}, {"frequency_cm-1": 33, "part_pm_per_V": 0.18, "kinetic_energy": "46% on Au, 35% on Te and 19% on Zn"}]}, "r_pm_per_V": {"r41": -5.7, "r63": -5.68}, "electrons_parts_pm_per_V": {"r41": -5.38, "r63": -5.23}, "ions_parts_pm_per_V": {"r41": -0.32, "r63": -0.46}, "refractive_indices_for_light_polarised": {"across c": 3.235, "along c": 3.189}}, "ground_state": {"method": "r²SCAN+rVV10", "program": "dft", "energy_above_hull_meV_per_atom": 32, "magnetic_order": "none"}, "notes_on_the_results": {"notes": ["The electrons' response keeps r²SCAN's own gap, which is about 0.9 eV on its k-mesh, though a mesh can miss the band edges. The cell is clamped, as above its acoustic resonances, so the part that a piezoelectric strain adds is left out.", "The product n³r is largest for about the same light and field as r.", "The ratio of n³r to the clamped permittivity along the field is largest for about the same light and field as r."]}, "run_times": {"this_property": ["r²SCAN DFPT Raman tensors and χ⁽²⁾ with their ground state (8 atoms, 4×4×4 k-mesh, 7×7×7 k-mesh for the density and further k-points of its own for the field's response): 7.4 min on 16 vCPUs (AMD EPYC).", "r²SCAN+rVV10 finite-difference Γ-point phonons with their ground state (8 atoms, 5×5×5 k-mesh): 56 s on 16 vCPUs (AMD EPYC).", "r²SCAN DFPT permittivity and Born charges with their ground state (8 atoms, 5×5×5 k-mesh, 7×7×7 k-mesh for the density and further k-points of its own for the field's response): 95 s on 16 vCPUs (AMD EPYC).", "Together these used 2.6 vCPU-hours."]}}